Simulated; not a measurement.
{"formula": "C4H4O4", "space_group": "P2_1/c", "property": "effective masses", "method": {"name": "r²SCAN+rVV10 without spin–orbit coupling or phonons, as the bare bands' conductivity masses, averaged over each edge's carriers at 300 K", "program": "The DFT code and BoltzTraP2 26.3.1", "known_error": "We have no test on crystals of molecules or on bands as narrow as its electrons', whose masses depend strongly on the functional, and whose real carriers often hop as small polarons."}, "notes": ["A carrier's mass is the harmonic mean over directions.", "The distance to the next band is the least at one k-point, among the states within 0.1 eV of the edge.", "Coordinates of k are in the reciprocal axes of the conventional cell.", "The remaining notes are on the crystal's structure and ground state.", "In a crystal of molecules, the gap in r²SCAN+rVV10 was typically 35 to 45% narrower than by G₀W₀ in our tests."], "caution": "Some of these results are doubtful; see the notes after them.", "values": {"electron_mass_mₑ": 5.6, "electron_masses_by_direction_mₑ": {"at 13° from the normal to the bc plane": 3.9, "at 13° from c": 5.5, "along b": 11}, "electron_density_of_states_mass_mₑ": 5.2, "effective_density_of_conduction_states_at_300_K_per_cm3": 3e+20, "conduction_bottom_at": "zone-boundary point k = (0.5, 0, 0)", "distance_to_the_next_conduction_band_eV": 0.0, "hole_mass_mₑ": 2.1, "hole_masses_by_direction_mₑ": {"along b": 1.3, "at 2° from [101]": 1.5, "along [10−1]": 49}, "hole_density_of_states_mass_mₑ": 3.8, "effective_density_of_valence_states_at_300_K_per_cm3": 1.9e+20, "valence_top_at": "Γ", "distance_to_the_next_valence_band_eV": 0.0}, "structure": {"cell": {"a": 6.86, "b": 10.004, "c": 7.008, "beta": 115.71}, "sites": [["C", "4e", 0.0283, 0.1508, 0.2777], ["C", "4e", 0.1922, 0.0663, 0.4413], ["C", "4e", 0.3677, 0.1053, 0.6137], ["C", "4e", 0.452, 0.2406, 0.6939], ["H", "4e", 0.1648, 0.5404, 0.9143], ["H", "4e", 0.2287, 0.6443, 0.4813], ["H", "4e", 0.2139, 0.1746, 0.9588], ["H", "4e", 0.4686, 0.0267, 0.7155], ["O", "4e", 0.0311, 0.2255, 0.7764], ["O", "4e", 0.1228, 0.5818, 0.3712], ["O", "4e", 0.3515, 0.1518, 0.0945], ["O", "4e", 0.3804, 0.7525, 0.6406]], "relaxed_in": "r²SCAN+rVV10", "starting_structure": "a measured one from the Crystallography Open Database"}, "ground_state": {"method": "r²SCAN+rVV10", "program": "dft", "energy_above_hull_meV_per_atom": 174, "magnetic_order": "none"}, "notes_on_the_results": {"notes": ["HSE06 puts the valence top near k = (0.2, 0, 0.2), so the holes' masses may differ from these.", "The remaining notes are on the crystal's structure and ground state.", "Its volume ends 8% smaller and its cell's c ends 7% shorter than in the measured structure from which it began. The calculation leaves out thermal and zero-point expansion."]}, "run_times": {"this_property": ["r²SCAN+rVV10 single point with band energies, 5 runs (48 atoms, 24 k-points): from 10 s (bands at 47 k-points) to 62 s (bands at 320 k-points) on 16 vCPUs (Intel Xeon), summing to 2.9 min.", "BoltzTraP2, band interpolation and Boltzmann transport (48 atoms, 12 bands, 551 irreducible k-points): 7 s on 4 vCPUs (Intel Xeon).", "Together these used 46 vCPU-minutes."]}}